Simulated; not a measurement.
{"material": "amorphous Zn₆₂In₂₀Ga₁₃Sn₅ oxide", "family": "amorphous oxide semiconductors", "design": {"base": "Zn", "second": "In", "second_percent": 20, "third": "Ga", "third_percent": 13, "fourth": "Sn", "fourth_percent": 5}, "nominal_atomic_percent": {"Ga": 5.87, "In": 9.03, "O": 54.85, "Sn": 2.26, "Zn": 27.99}, "method": "The learned potential PET-MAD-S 1.6 cooled 6 melts of about 101 atoms (starting temperature 2700 to 3400 K) at 60 to 75 K/ps, with its pressure corrected to DFT's, to 45% of their starting temperature, and then to 300 K in a few ps. r²SCAN+rVV10 then relaxed each glass's atoms and volume at 0 K. Springs kept the hot anions from pairing. So fast a quench leaves more disorder than a real glass has, and the composition may really crystallise or unmix. VASP then calculated the cells in r²SCAN+rVV10 at one k-point, without spin. A cell counts as relaxed if no force is over 0.15 eV/Å. A learned potential proposes how the ions follow a strain or a field, and directions in which it slides are pinned. That can leave one cell's modulus a fifth too high. The moduli are Voigt's averages, an upper bound. Neighbours are counted within 1.32 times the cation's usual distance to its three nearest anions, and their means are over the cations. The mean bond length averages each kind of bond's median. The formation energy is from the elements' crystals and molecules, whose runs had their own cutoff and k-meshes, with no correction. The electrons' responses are plain r²SCAN's. ε∞ is from our DFT code, by perturbation theory on a 3×3×3 mesh, with the cells as VASP had relaxed them. The ions' part of κ is VASP's, with Born charges from a finite field at one k-point. The spectrum is VASP's, of independent electrons on a 3×3×3 mesh, with the empty bands raised by HSE06's shift. Tauc's line is fitted where α is 30,000 to 200,000 per cm, and no gap is given where it ends well below the cells' lowest transitions. The index is at 633 nm, from our DFT code's ε∞, with that spectrum's dispersion.", "check_against_measurements": {"summary": "Against measurements on dense films and bulk glasses of oxides and oxynitrides, this method's mean error, and its root-mean-square error in a change, were: density 1% low and 5% (45 cases); Young's modulus 18% low and 21% (29 cases); index 1% high and 3% (34 cases); dielectric constant κ 3% low and 37% (76 cases); Tauc gap 13% low and 23% (31 cases, and 1 with no value). Over amorphous materials of all sorts, they were 1% high and 2% for 50 bond lengths, and 1% high and 13% for 53 coordination numbers. No formation energy or thermal conductivity was compared. Those cases had ε∞ from VASP's finite field at one k-point, so the index and κ with our DFT code's ε∞ haven't been compared with measurements.", "properties": {"density": {"bar": "met", "least_change_taken_as_resolved": "12%"}, "Young's modulus": {"bar": "missed, with an error in a change of 21% (23% among films), against a bar of 11% and 64% for predicting no change", "least_change_taken_as_resolved": "26%"}, "refractive index": {"bar": "missed, with an error in a change of 4.1% among films, against a bar of 3.5% and 19% for predicting no change", "least_change_taken_as_resolved": "7%"}, "dielectric constant κ": {"bar": "missed, with an error in a change of 37% (45% among films), against a bar of 15% and 90% for predicting no change", "least_change_taken_as_resolved": "57%"}, "mean bond length": {"bar": "missed, with an error in a change of 2.7% among films, against a bar of 2% and 22% for predicting no change", "least_change_taken_as_resolved": "4%"}, "mean coordination number": {"bar": "missed, with an error in a change of 13% (15% among films), against a bar of 10% and 69% for predicting no change", "least_change_taken_as_resolved": "17%"}}}, "density_g_per_cm3": {"mean": 5.929, "standard_error": 0.01, "cells": 6}, "youngs_modulus_gpa": {"mean": 102.346, "standard_error": 3.09, "cells": 6}, "refractive_index": {"mean": 2.13, "standard_error": 0.004, "cells": 4}, "static_dielectric_constant": {"mean": 14.883, "standard_error": 1.001, "cells": 4}, "mean_coordination": {"mean": 4.608, "standard_error": 0.024, "cells": 6}, "mean_bond_length_angstrom": {"mean": 2.023, "standard_error": 0.002, "cells": 6}, "formation_energy_ev_per_atom": {"mean": -1.682, "standard_error": 0.006, "cells": 6}, "reuss_lower_bound_on_youngs_modulus_gpa": 97.091, "neighbours": {"Ga": {"O": {"number": 4.4, "median_distance_angstrom": 1.886}}, "In": {"O": {"number": 5.545, "median_distance_angstrom": 2.159}}, "O": {"Ga": {"number": 0.464, "median_distance_angstrom": 1.886}, "In": {"number": 0.919, "median_distance_angstrom": 2.159}, "Sn": {"number": 0.247, "median_distance_angstrom": 2.065}, "Zn": {"number": 2.16, "median_distance_angstrom": 1.989}}, "Sn": {"O": {"number": 5.857, "median_distance_angstrom": 2.065}}, "Zn": {"O": {"number": 4.243, "median_distance_angstrom": 1.989}}}, "notes_on_the_results": {"remarks": ["HSE06's highest filled and lowest empty levels at Γ, which may be a defect's, lie 2.29, 2.43, 1.98, 2.47 eV apart in the cells. It puts the six levels on each side of the gap 1.23 eV further apart, on average, than r²SCAN does.", "No Tauc gap is given, since the fitted line ends below the cells' lowest transitions.", "The cells' own indices are 2.142, 2.122, 2.130, 2.125, and those cells' mean density is 5.930 g/cm³."]}, "run_times": ["r²SCAN response to a field in our DFT code, 4 runs (95 to 104 atoms): 27 to 31 s each on one H100."]}